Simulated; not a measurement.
{"formula": "Y8AsP3S4", "space_group": "R-3m", "property": "Bader charges", "method": {"name": "r²SCAN, with Bader's analysis of the density", "program": "our DFT code", "known_error": "In our tests on over 100 crystals, our DFT code's and VASP's mean charges of an element differed by 0.01 e in the median, and by about 0.3 e at most, in perchlorates, where our DFT code's match a calculation with all the electrons."}, "notes": ["A Bader charge is not an oxidation state: in a salt it's usually smaller, and in an alloy it also counts how the atoms share the space.", "Our own script averages the atoms' charges, and gives any maximum of the density on a bond between two like atoms of a non-metal or metalloid to those atoms.", "Electrons between the atoms, as in an electride, count as an atom's unless the density has a maximum there."], "values": {"mean_charges_e": {"Y": 1.8, "As": -1.93, "P": -2.03, "S": -1.6}, "mean_basin_volumes_Å3": {"Y": 15.2, "As": 31.5, "P": 30.1, "S": 28.3}}, "structure": {"cell": {"a": 7.964, "c": 19.494}, "sites": [["Y", "6c", 0, 0, 0.2532], ["Y", "18h", 0.1642, 0.8358, 0.5854], ["As", "3a", 0, 0, 0], ["P", "9e", 0.5, 0, 0], ["S", "3b", 0, 0, 0.5], ["S", "9d", 0.5, 0, 0.5]], "relaxed_in": "r²SCAN", "starting_structure": "a calculated one from the Alexandria database"}, "ground_state": {"method": "r²SCAN", "program": "our DFT code", "energy_above_hull_meV_per_atom": 4, "magnetic_order": "none"}, "run_times": {"this_property": ["Our DFT code, r²SCAN single point with Bader charges (16 atoms, 676 k-points): 18 s on 16 vCPUs (AMD EPYC)."]}}